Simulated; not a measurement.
{"formula": "SrB2O4", "space_group": "Cccm", "property": "electric field gradients and quadrupole couplings", "method": {"name": "r²SCAN", "program": "dft", "known_error": "In our tests on 74 crystals, 83 quadrupole couplings of various elements lay typically 10% from the measured ones, and within 25% four times in five, though small ones can be far off."}, "notes": ["The gradients are for atoms at rest. Vzz is the tensor's principal value of largest size. A coupling is the size of eQVzz/h, for the isotope's tabulated quadrupole moment Q (Stone, IAEA, INDC(NDS)-0833, 2021). A site's number counts its element's sites in the structure's order.", "The remaining notes are on the crystal's structure and ground state.", "The gap in r²SCAN is typically 20 to 30% too narrow, by our tests."], "caution": "Some of these results are doubtful; see the notes after them.", "structure": {"cell": {"a": 4.044, "b": 8.597, "c": 8.648}, "sites": [["Sr", "4a", 0, 0, 0.25], ["B", "8l", 0.0001, 0.2548, 0], ["O", "8k", 0.25, 0.25, 0.1256], ["O", "8l", 0.2453, 0.8763, 0]], "relaxed_in": "r²SCAN", "starting_structure": "a calculated one from the Alexandria database"}, "values": {"sites": {"Sr": {"Vzz_1e21_V_per_m2": 12.4, "asymmetry": 0.02, "isotope": "87Sr", "quadrupole_coupling_size_MHz": 91.1, "highest_NQR_line_MHz": 15.2}, "B": {"Vzz_1e21_V_per_m2": -0.22, "asymmetry": 0.48, "Vzz_axis": "at 15° to its shortest bond (to O)", "isotope": "11B", "quadrupole_coupling_size_MHz": 0.215, "highest_NQR_line_MHz": 0.112}, "O1": {"Vzz_1e21_V_per_m2": -5.81, "asymmetry": 0.94, "isotope": "17O", "quadrupole_coupling_size_MHz": 3.59, "highest_NQR_line_MHz": 0.959}, "O2": {"Vzz_1e21_V_per_m2": -5.76, "asymmetry": 0.97, "isotope": "17O", "quadrupole_coupling_size_MHz": 3.57, "highest_NQR_line_MHz": 0.949}}}, "ground_state": {"method": "r²SCAN", "program": "dft", "energy_above_hull_meV_per_atom": 97, "magnetic_order": "none"}, "notes_on_the_results": {"notes": ["By Löwdin's projections, B's p orbital along the axis of Vzz holds 0.58 electrons, and the two across it 0.59 each on average. These counts move charge from anions to cations, so they compare only between sites with like neighbours, and to about 0.03 electron. In our tests an imbalance of under 0.2 electron followed the gradient poorly.", "Where the asymmetry is near 1, Vzz's sign and axis say little.", "The remaining notes are on the crystal's structure and ground state.", "The crystal lies 97 meV per atom above another structure of this formula, one built by analogy with a form of SrB₂S₄, in space group P2_1/c.", "Another structure of this formula, a measured one (COD 2004652) in space group Pbcn, lies 89 meV per atom below the crystal."]}, "run_times": {"this_property": ["r²SCAN single point with electric field gradients (14 atoms, 320 k-points): 10 s on 4 vCPUs (Intel Xeon).", "r²SCAN single point (14 atoms, 320 k-points): 16 s on 4 vCPUs (Intel Xeon).", "Together these used 1.7 vCPU-minutes."]}}